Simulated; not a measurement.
{"formula": "CsCo2Cl6", "space_group": "C2/m", "property": "orbital make-up of the electronic states", "method": {"name": "r²SCAN+U+rVV10 (U = 2.3 eV on Co), with Löwdin's projections of the states", "program": "our DFT code", "known_error": "In our tests on eleven compounds of Cr to Ni, VASP's U, which acts on other orbitals than our DFT code's, gave the d states 1 to 9 points more of the valence edge, in one made the lowest empty state another band's, and moved the d states' centre up by up to 0.4 eV and the anion's p down by up to 0.6 in the five where those were compared, while another choice of orbitals often changes a share by 10 to 60% of itself."}, "notes": ["Our DFT code projects the states on free atoms' orbitals, made orthogonal by Löwdin's method, and our own script averages over energy, so counts and shares are approximate.", "A shell's centre is the mean energy of the middle 80% of its filled states, over all its element's atoms, and its marks are the means around their 10% and 90% points. Its count includes its share of the bonds, so a formally empty shell has one too.", "Energies are from the valence-band top, and states are counted down to −12 eV, or −17 for Cs 5p and Cl 3p. A shell may have gaps between its marks, so its centre is a mean and needn't be a level. Weight in a distant band can pull a mark far out, and the centre too.", "The U lowers the filled states of the shell that it acts on and raises the empty ones, so these figures depend on its size.", "The shares of the highest filled and the lowest empty state are means over any states that are degenerate with them. Those within 0.3 eV can differ, since a flatter band nearby can outweigh that state.", "The rest of the states lies in shells that aren't named, such as most elements' outer s, or in no orbital, as between the atoms. Most metals' empty p shells aren't projected on, so their neighbours' counts and shares take in part of that weight.", "The empty d shell of Cs isn't projected on, so the other atoms' shares take in part of that weight.", "These states are calculated without spin–orbit coupling, which would split Cs 5p.", "The remaining notes are on the crystal's structure and ground state.", "In our tests on five chlorides and bromides, the gap in r²SCAN with a U was up to 1.5 eV too narrow.", "r²SCAN+U+rVV10 can choose the wrong magnetic order, or give one to a crystal that really has none."], "caution": "The crystal's structure or ground state is in some doubt; see the notes after the results.", "structure": {"cell": {"a": 6.855, "b": 10.008, "c": 7.114, "beta": 106.85}, "sites": [["Cs", "2a", 0, 0, 0], ["Co", "4f", 0.25, 0.25, 0.5], ["Cl", "4i", 0.1982, 0, 0.5306], ["Cl", "8j", 0.0742, 0.284, 0.7425]], "relaxed_in": "r²SCAN+U+rVV10 (U = 2.3 eV on Co)", "starting_structure": "a calculated one from the Alexandria database"}, "values": {"filled_shells": {"Cs 5p": {"electrons_per_atom": 6.0, "centre_eV": -6.37, "lower_mark_eV": -6.5, "upper_mark_eV": -5.9}, "Co 3d": {"electrons_per_atom": 7.2, "centre_eV": -3.18, "lower_mark_eV": -5.0, "upper_mark_eV": -0.7}, "Cl 3p": {"electrons_per_atom": 5.5, "centre_eV": -2.14, "lower_mark_eV": -4.4, "upper_mark_eV": -0.6}}, "shares_within_0.3_eV_of_the_valence_band_top_percent": {"Cl 3p": 79, "Co 3d": 20, "the rest": 1}, "shares_within_0.3_eV_of_the_conduction_band_bottom_percent": {"Cl 3p": 94, "Co 3d": 4, "the rest": 2}, "shares_of_the_highest_filled_state_percent": {"Cl 3p": 83, "Co 3d": 16}, "shares_of_the_lowest_empty_state_percent": {"Cl 3p": 94, "Co 3d": 3, "the rest": 3}}, "ground_state": {"method": "r²SCAN+U+rVV10", "program": "our DFT code", "energy_above_hull_meV_per_atom": 87, "magnetic_order": "antiferromagnetic", "kind_of_order_is_decided_in_this_method": false}, "notes_on_the_results": {"notes": ["The highest energy at which Cs 5p holds most of the states is −6.30 eV, and the next band begins 0.70 eV above that.", "The remaining notes are on the crystal's structure and ground state.", "The crystal's relaxation moved far from the starting structure.", "The crystal's relaxation began in space group C2/c with 18 atoms in the primitive cell, and ended within 0.03 Å of the higher symmetry of space group C2/m.", "The magnetic order is undecided, since the lowest states are too close to rank with confidence.", "The gap depends on the order: in r²SCAN+U+rVV10 and on the same k-points, another state, with a net moment of 1.0 μB per formula unit, has a gap that is 0.06 eV narrower.", "The electrons with a U may settle in several states, and this is the lowest that a search found in this cell."]}, "run_times": {"this_property": ["Our DFT code, r²SCAN+U+rVV10 single point with density of states (36 atoms, 45 k-points, 216-point k-mesh for the density of states, spin-polarised): 5.6 min on 16 vCPUs (Intel Xeon)."]}}